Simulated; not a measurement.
{"formula": "NbPd2Au6", "space_group": "C2/m", "property": "Bader charges", "method": {"name": "r²SCAN, with Bader's analysis of the density", "program": "our DFT code", "known_error": "In our tests on over 100 crystals, our DFT code's and VASP's mean charges of an element differed by 0.01 e in the median, and by about 0.3 e at most, in perchlorates, where our DFT code's match a calculation with all the electrons."}, "notes": ["Sites are numbered by element in the order of the structure's list, and are given only where an element's atoms differ by 0.05 e or more.", "A Bader charge is not an oxidation state: in a salt it's usually smaller, and in an alloy it also counts how the atoms share the space.", "Our own script averages the atoms' charges, and gives any maximum of the density on a bond between two like atoms of a non-metal or metalloid to those atoms.", "Electrons between the atoms, as in an electride, count as an atom's unless the density has a maximum there.", "The values leave out spin–orbit coupling."], "values": {"mean_charges_e": {"Nb": 1.6, "Pd": -0.12, "Au": -0.23}, "charges_of_unlike_sites_e": {"Au1": -0.2, "Au2": -0.18, "Au3": -0.3}, "mean_basin_volumes_Å3": {"Nb": 12.8, "Pd": 15.8, "Au": 17.9}}, "structure": {"cell": {"a": 12.53, "b": 3.948, "c": 6.496, "beta": 108.91}, "sites": [["Nb", "2a", 0, 0, 0], ["Pd", "4i", 0.4496, 0, 0.6768], ["Au", "4i", 0.1089, 0, 0.6725], ["Au", "4i", 0.2183, 0, 0.3355], ["Au", "4i", 0.3383, 0, 0.9935]], "relaxed_in": "r²SCAN", "starting_structure": "a calculated one from the Alexandria database"}, "ground_state": {"method": "r²SCAN", "program": "our DFT code", "energy_above_hull_meV_per_atom": 49, "magnetic_order": "none"}, "run_times": {"this_property": ["Our DFT code, r²SCAN single point with Bader charges (9 atoms, 640 k-points): 18 s on 16 vCPUs (AMD EPYC)."]}}